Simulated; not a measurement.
{"step": "Ru(Me-amd)2(CO)2* → Ru(Me-amd)(CO)2* + Me-amd*", "covered_by": "Al*, 24 in the cell, or 14.9 a nm²", "abbreviations": {"Me-amd": "N,N'-dimethylacetamidinate, C4H9N2"}, "face": "RuAl(100)", "about": "Part of a network of reactions for the thermal atomic layer deposition of RuAl on itself. The slab was cut from the crystal at rev-vdW-DF2's lattice (a = 2.993 Å), and is 8.8 Å thick, with its lowest 57% of atoms held and Al outermost. In rev-vdW-DF2 it had the lowest surface energy of 8 endings of 5 low-index faces that aren't polar, each in its smallest cell, at chemical potentials midway between those of the film's equilibria with its two neighbouring solids. In rev-vdW-DF2's tests of this slab with Cl, CO and an adatom, a finer k-mesh than the energies' moved an energy of adsorption by up to 0.02 eV (0.9%), a wider cell (where the site was the same) by 0.02 eV (0.9%), and more held layers by 0.02 eV (1.2%), where the percentages are of those energies' mean size.", "method": "Plane-wave PAW DFT in our DFT code. rev-vdW-DF2 made the structures and vibrations, from starts that learned potentials proposed, and r²SCAN+rVV10, optB88-vdW and RPBE are single points on those structures. optB88-vdW is close kin to rev-vdW-DF2, so their agreement shows little. RPBE has no dispersion, so it binds large fragments too weakly, to the slab and to each other. A star marks what is adsorbed. Energies are electronic, with no zero-point energy unless they say so. PET-MAD ran with D3 dispersion. The slab is Al72Ru54, with its lowest 72 atoms held, in a cell of 1.61 nm² by 30 Å, with a dipole correction. Its k-mesh is 2×2 shifted for structures and 3×3 for energies, which are extrapolated from a Gaussian smearing of 0.2 eV. Each energy had a search for lower electronic states. rev-vdW-DF2's also tested for a magnet, and the other methods have spin only where it found one. In a bond or a structure the slab's atoms are marked (s) and the layer's (l), and z is from the slab's highest atom under the layer alone. Atoms count as bonded within 1.22 times the sum of their covalent radii plus 0.1 Å, and hollows of different stacking aren't told apart. Wavenumbers are with the slab held still, so by the reduced mass the stretch of a bond to one of its atoms is too low, by up to about half where that atom is much the lighter. The layer is held still too, so the stretch of a heavy atom's bond to one of its light atoms can be several times too low. The layer serves as the surface. Its atoms stay near their places in the lowest arrangement found in which all touch the slab, and none of the slab's moves by over about 1.8 Å. Each energy is taken against that layer alone. Whatever the equation names is added to the whole layer. Whether such a layer would form, or last at a process's temperature, isn't tested here. Each reactant and product is at its lowest found, in a cell of its own with the whole layer.", "the_layer_alone_in_rev-vdW-DF2": {"copies_by_their_bonds": {"Al to 4 Al and 1 Ru": 12, "Al to 4 Al": 6, "no bond to the slab": 6}, "contacts_of_bonding_length_between_copies": {"Al–Al": 60}}, "search": "The learned potential PET-MAD began 32 scans, and refined the lowest. DFT tried 1 of its lowest paths, and a lower one may exist. Moves between sites are taken to be faster than the step.", "known_errors": ["Against 15 barriers of small molecules on Ru, Rh, Ir and NiAl, derived from measurements (three are those of functionals that match molecular beams, one of them RPBE), the mean absolute error was 0.41 eV (46% of the mean size) in rev-vdW-DF2, 0.50 (55%) in r²SCAN+rVV10, 0.35 (39%) in optB88-vdW and 0.16 (18%) in RPBE. On average rev-vdW-DF2 put the 7 from the gas 0.56 eV (77%) too low, the 5 splittings on the surface 0.29 eV (31%) too low and the 3 recombinations 0.28 eV (22%) too high. In rev-vdW-DF2, 29 differences between them of over 0.2 eV (0.87 on average) were 58% off, and 86% had the right sign. So rev-vdW-DF2 missed our pass mark (0.2 eV and 25%, with differences under 50% off and 85% right in sign). RPBE met it. Trends between faces are barely tested. No measured case had a halogen, a precursor or a large ligand, or was on Mo or a silicide.", "In all 26 whole reactions that were checked against tabulated enthalpies (of metal halides, carbonyls and RuO₄), all four methods put the way from the gaseous precursor to the film too far uphill, by a mean 1.6 to 1.9 eV a molecule (47% to 57% of the mean size). Their spread doesn't show this error, and how it's shared among the steps is unknown.", "That check is of clean faces. Among spectators only two values were checked, water's binding among O on Ru and CO's barrier to burning among O on Rh (with 0.44 of a layer, against the measured 0.5), and the mean absolute error was 0.18 eV (20% of the mean size) in rev-vdW-DF2, 0.33 (37%) in r²SCAN+rVV10, 0.18 (21%) in optB88-vdW and 0.27 (30%) in RPBE. These are too few for a pass.", "A lower arrangement may exist. A fragment that is no step's reactant has seldom had such a start.", "Of 161 random states and tops on covered faces, a search twice as long from another seed found one lower by over 0.1 eV for 29 (18%), by 1.12 eV at most, and only a higher one for 25. It found one for 1 of the 2 that had none.", "In 14 random cases with no spin in the narrower cells, VASP's r²SCAN+rVV10 gave the saddles' heights over their two ends within 0.008 eV of this program's on average (1.0% of their mean size), and 0.04 eV at worst."], "outcome": "The top is a saddle that was converged on DFT's forces, with a negative curvature along its mode. DFT relaxations from its two sides gave the structures before and after it. Those could stop at 0.05 eV/Å, so either may be a shelf and no true minimum. It's the highest point of a path of several stages, not all of which DFT followed. The reactants are still whole on both sides of this saddle, so it only changes how they're bound. A further search went on from there towards the products, and its top lies 1.06 eV lower in rev-vdW-DF2, though that is no converged saddle.", "top_above_the_reactants_eV": {"covered": {"rev-vdW-DF2": 0.66, "r²SCAN+rVV10": 0.57, "optB88-vdW": 0.61, "RPBE": 1.53, "range": "0.96 eV, 114% of their mean size (0.09 eV without RPBE)"}, "clean": {"rev-vdW-DF2": 1.0, "r²SCAN+rVV10": 1.0, "optB88-vdW": 0.98, "RPBE": 0.79}}, "top_above_the_free_molecule_eV": {"covered": {"rev-vdW-DF2": -1.57, "r²SCAN+rVV10": -1.95, "optB88-vdW": -1.92, "RPBE": 1.66, "range": "3.61 eV, 203% of their mean size (0.38 eV without RPBE)", "signs": "differ, but only by RPBE's"}, "clean": {"rev-vdW-DF2": -1.19, "r²SCAN+rVV10": -1.24, "optB88-vdW": -1.45, "RPBE": 0.72}}, "rise_of_the_top_from_the_clean_face_eV": {"rev-vdW-DF2": -0.39, "r²SCAN+rVV10": -0.71, "optB88-vdW": -0.47, "RPBE": 0.93, "range": "1.64 eV, 262% of their mean size (0.32 eV without RPBE)", "signs": "differ, but only by RPBE's"}, "rates": {"about": "By transition-state theory, at kT/h over the highest in free energy of the top and the two sides, with no tunnelling, diffusion or count of equivalent paths. Where two fragments meet, a constant is per site, and is to be multiplied by both coverages. The adsorbate's atoms vibrate harmonically on a rigid slab, with imaginary modes and those under 50 cm⁻¹ raised to that, which understates the entropy of what is loosely bound. They leave out the layer's own vibrations and the entropy of its arrangements. The products apart have no energy here, so no rise to them is counted.", "°C": [200, 300, 400], "forward": {"rev-vdW-DF2_zero_point_change_to_the_top_eV": -0.1, "rev-vdW-DF2_prefactor_over_the_top_at_300_°C_per_s": "4.1e+11", "log10_rate_constant_per_s": {"rev-vdW-DF2": [5.7, 6.7, 7.5], "r²SCAN+rVV10": [6.6, 7.5, 8.1], "optB88-vdW": [6.2, 7.1, 7.8], "RPBE": [-3.7, -1.0, 0.9], "range": [10.3, 8.5, 7.2], "range_without_RPBE": [0.9, 0.8, 0.6]}}, "from_the_gas": {"about": "Of an ideal gas that is trapped at every collision, and then either leaves or takes this step, on 15 sites a nm².", "collisions_per_site_and_s_at_10_Pa": [4500.0, 4100.0, 3700.0], "log10_chance_per_collision": {"rev-vdW-DF2": [0.0, 0.0, 0.0], "r²SCAN+rVV10": [0.0, 0.0, 0.0], "optB88-vdW": [0.0, 0.0, 0.0], "RPBE": [-28.4, -25.4, -23.3], "range": [28.4, 25.4, 23.3], "range_without_RPBE": [0.0, 0.0, 0.0]}}}, "in_rev-vdW-DF2": {"apart": {"Ru(Me-amd)2(CO)2*": "Ru to 2 Al; N to 1 Al (×2); C to 3 Al; O to 2 Al"}, "along_the_path": {"before": {"eV_against_the_top_on_the_structures_mesh": -0.19, "parting_Ru1–N6_Å": 2.2, "bonded": "Ru to 3 Al; N to 1 Al (×2); C to 4 Al (×2); O to 2 Al (×2)"}, "top": {"eV_against_the_top_on_the_structures_mesh": 0.0, "parting_Ru1–N6_Å": 2.19, "bonded": "Ru to 3 Al; N to 1 Al (×2); C to 3 Al; O to 2 Al (×2); C to 4 Al"}, "after": {"eV_against_the_top_on_the_structures_mesh": -1.43, "parting_Ru1–N6_Å": 2.19, "bonded": "Ru to 3 Al; N to 1 Al (×2); C to 4 Al (×2); O to 2 Al (×2)"}}, "at_the_top": {"bonds_to_the_slab_Å": {"Ru1–Al(l)": [2.56, 2.78, 2.89], "N12–Al(l)": [2.05], "N21–Al(l)": [1.92], "C32–Al(l)": [1.97, 2.08, 2.42], "O33–Al(l)": [1.84, 1.94], "C34–Al(l)": [2.05, 2.08, 2.41], "C34–Al(s)": [2.16], "O35–Al(l)": [1.81, 1.91]}, "own_bonds_Å": {"Ru1–N6": 2.19, "C2–N6": 1.45, "N6–C7": 1.3, "C7–C8": 1.49, "Ru1–N12": 2.23, "C7–N12": 1.41, "N12–C13": 1.47, "C17–N21": 1.47, "N21–C22": 1.38, "C22–C23": 1.5, "Ru1–N27": 2.13, "C22–N27": 1.3, "N27–C28": 1.45, "Ru1–C32": 2.04, "C32–O33": 1.51, "Ru1–C34": 2.17, "C34–O35": 1.53}, "bader_charge_e": "not given, as its basins were doubtful", "work_function_eV": {"the_layer_alone": 4.27, "with_it": 2.89}, "wavenumbers_cm-1": "124i 55 71 72 82 94 97 102 114 118 123 133 134 148 167 191 200 211 224 231 244 247 262 278 292 297 309 330 333 340 350 371 383 451 465 491 494 499 509 538 559 566 584 621 632 676 712 770 801 920 941 996 997 1024 1029 1077 1083 1085 1087 1100 1102 1125 1133 1139 1145 1275 1311 1347 1350 1381 1383 1387 1402 1406 1409 1416 1423 1425 1425 1432 1433 1437 1443 1452 1453 1604 1610 2889 2897 2899 2909 2925 2942 2953 2955 2961 2962 2982 2984 2989 2989 3001 3006 3034 3052", "structure_Å": "Ru1 0.00 0.00 4.08; C2 0.68 -3.07 5.43; H3 0.46 -2.99 6.51; H4 -0.21 -3.46 4.92; H5 1.50 -3.80 5.30; N6 1.01 -1.78 4.87; C7 2.20 -1.25 4.91; C8 3.40 -1.74 5.66; H9 3.48 -1.21 6.63; H10 3.33 -2.81 5.85; H11 4.32 -1.54 5.09; N12 2.23 -0.07 4.15; C13 3.13 0.98 4.63; H14 2.92 1.91 4.09; H15 2.98 1.17 5.71; H16 4.19 0.73 4.46; C17 -2.68 -1.94 5.79; H18 -3.71 -1.88 6.18; H19 -2.05 -2.47 6.52; H20 -2.71 -2.54 4.87; N21 -2.12 -0.62 5.47; C22 -1.45 0.04 6.48; C23 -2.01 0.11 7.88; H24 -1.23 -0.04 8.64; H25 -2.79 -0.64 8.02; H26 -2.46 1.10 8.05; N27 -0.35 0.61 6.09; C28 0.39 1.56 6.91; H29 -0.21 1.96 7.75; H30 0.70 2.40 6.27; H31 1.30 1.09 7.32; C32 -0.77 1.84 3.63; O33 -2.22 2.01 4.02; C34 0.05 -0.97 2.14; O35 -0.88 -2.13 2.50; Al(l) 2.09 -0.75 2.23; Al(l) -0.31 1.04 1.76; Al(l) -2.77 0.26 3.89; Al(l) 0.22 3.49 3.26; Al(l) -2.49 2.93 2.33; Al(s) -0.05 -1.04 -0.02; Al(l) -2.31 -1.17 1.67; Al(l) -0.17 -3.51 1.57"}}, "notes": ["Ru(Me-amd)2(CO)2* is bound differently on the clean face (Ru to 1 Al; N to 1 Al; O to 1 Al (×2); C to 1 Al), so the two faces' values are of unlike states.", "On the clean face, the saddle's mode hardly changes the reacting Ru–N distance, so it's mainly another motion, such as a turn, a slide or an approach to the slab.", "The two faces' tops are bound in unlike ways, so their difference includes a change of path.", "In RPBE the reactant lies above the free molecule at this structure, so barriers and rates from that state mean little there."], "doubts": ["Some of these results are doubtful; see the notes after them."], "notes_on_the_results": {"doubts": ["Ru(Me-amd)2(CO)2* moves an atom of the slab or the layer by 1.14 Å, so it doesn't simply lie on the face as that was cut.", "The top moves an atom of the slab or the layer by 1.1 Å, so it doesn't simply lie on the face as that was cut.", "The layer itself may not last. In rev-vdW-DF2 a structure of it in which a copy rose out of contact with the slab lay 0.27 eV lower, and was set aside."]}, "run_times": ["a search for a fragment's layers with the learned potential PET-MAD (162 atoms): 1,801 s on 16 vCPUs (AMD EPYC).", "anneals by molecular dynamics, and relaxations with a learned potential, and not DFT (150 atoms): 136 s on one shared H100.", "relaxations with a learned potential, and not DFT (150 atoms): 1 s on one shared H100.", "rev-vdW-DF2 relaxation of a slab in our DFT code, 5 runs (150 atoms): 68 to 233 s each on 16 vCPUs (AMD EPYC, Intel Xeon).", "rev-vdW-DF2 single point on a slab in our DFT code, with a search for lower electronic states, 3 runs (150 atoms): 82 to 552 s each on 16 vCPUs (AMD EPYC, Intel Xeon).", "a search for a fragment's poses with the learned potential PET-MAD (185 atoms): 2,981 s on 16 vCPUs (AMD EPYC).", "a search for a step's saddles with the learned potential PET-MAD, 2 runs (185 atoms): 4,902 to 5,360 s each on 16 vCPUs (AMD EPYC, Intel Xeon).", "rev-vdW-DF2 search for a saddle and its ends in our DFT code, with the learned potential PET-MAD choosing the steps, 2 runs (185 atoms): 3,355 to 5,835 s each on 16 vCPUs (AMD EPYC, Intel Xeon).", "r²SCAN+rVV10 single point on a slab in our DFT code, with a search for lower electronic states, 2 runs (150 to 185 atoms): 352 to 655 s each on 16 vCPUs (AMD EPYC, Intel Xeon).", "optB88-vdW single point on a slab in our DFT code, with a search for lower electronic states, 2 runs (150 to 185 atoms): 132 to 167 s each on 16 vCPUs (AMD EPYC, Intel Xeon).", "RPBE single point on a slab in our DFT code, with a search for lower electronic states, 2 runs (150 to 185 atoms): 90 to 154 s each on 16 vCPUs (Intel Xeon).", "rev-vdW-DF2 single point on a slab in our DFT code, with a search for lower electronic states (185 atoms): 364 s on 32 vCPUs (AMD EPYC).", "a run of our DFT code that needed more memory, 6 runs (185 atoms): 361 to 1,299 s each on 16 vCPUs (AMD EPYC, Intel Xeon).", "rev-vdW-DF2 force constants of an adsorbate by finite differences in our DFT code, 6 runs (185 atoms): 1,005 to 3,075 s each on 32 vCPUs (AMD EPYC, Intel Xeon)."]}